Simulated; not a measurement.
{"formula": "C7H19Cl2CuN3", "space_group": "P-1", "property": "relaxed structure and formation energy", "method": {"name": "r²SCAN+rVV10", "program": "dft", "known_error": "On molecular and organic crystals with hydrogen in our tests, none with a Hubbard U, it put 14 formation energies 0.1 eV per atom below their measured enthalpies, and made volumes 5% too small, on average. Its competing phases and elements may have used any of our builds. Put on one zero, their energies agreed within 0.13 meV per atom in nine of ten, but about one magnetic run in fifty ended in another state."}, "notes": ["The hull is built from a list of measured and predicted phases of these elements, in the same method. Most of those were relaxed by a learned potential and then loosely by DFT, which in a few left the potential's cell as it was.", "In our tests the cohesive energies of 22 transition metals missed by 0.4 eV per atom on average, and a compound carries its elements' errors in proportion.", "The formation energy leaves out zero-point energy, which matters with so much hydrogen, and in our tests those of compounds rich in N–H bonds lay 0.06 to 0.19 eV per atom below their measured enthalpies.", "The cohesive energy is relative to free atoms, and not to free molecules.", "An organic compound can lie far above the hull and still keep, since its bonds change only over high barriers.", "The groups are judged by their atoms' distances, and leave out bonds to metals.", "A label such as N1 counts that element's sites, in the structure's order.", "The formation energy is relative to N₂ molecules, H₂ molecules, fcc Cu, graphite and Cl₂ molecules.", "Our list of phases has no other structure of this formula, so none was compared.", "r²SCAN binds monovalent Cu in halides too weakly against divalent Cu and the metal, by 0.3 to 0.5 eV for each Cu atom in our tests against measurement. So it makes the real CuCl, CuBr and CuI unstable, and halides with less Cu too stable.", "Its gap is called direct or indirect in the zone of the magnetic cell, which is twice as large as the crystal's primitive cell and folds its bands.", "Without a U, the gap in r²SCAN+rVV10 of a compound with moments on an open d shell can be several times too narrow.", "r²SCAN+rVV10 can choose the wrong magnetic order, or give one to a crystal that really has none."], "values": {"formation_energy_eV_per_atom": -0.271, "energy_above_hull_meV_per_atom": 120, "cohesive_energy_eV_per_atom": 4.01, "band_gap_eV": 1.5, "gap_is_direct": false, "least_direct_gap_eV": 1.52, "density_g_per_cm3": 1.7, "volume_Å3_per_atom": 8.56, "magnetic_order": "antiferromagnetic", "kind_of_order_is_decided_in_this_method": true, "net_moment_μB_per_formula_unit": 0.0, "covalent_groups_of_non_metals_per_formula_unit": {"C7H19N3": 1}, "dimensions_of_bonding": 0, "is_polar": false, "nearest_neighbours_Å": {"N–H": 1.02, "H–C": 1.09, "N–C": 1.47, "N–Cu": 1.98, "H–Cl": 2.29}, "neighbours": {"N1 and N3": "2 H at 1.02 to 1.03 Å (106 to 107° apart), 1 C at 1.47 Å and 1 Cu at 1.98 to 1.99 Å (C–N–Cu 118 to 122°)", "N2": "3 C (1 at 1.47 and 2 at 1.49 Å) and 1 Cu at 2.14 Å", "H1, H3, H4, H5, H7, H8, H9, H11, H12, H14, H15, H16, H17, H18 and H19": "1 C at 1.09 to 1.10 Å", "H2, H6 and H10": "1 N at 1.02 to 1.03 Å, facing 1 Cl at 2.29 to 2.40 Å (N–H···Cl 146 to 167°)", "H13": "1 N at 1.02 Å, facing 1 N at 3.04 Å (N–H···N 121°, beyond van der Waals contact), with 1 Cl to the side at 2.63 Å (N–H···Cl 103°)", "Cu": "3 N (1 at 1.98, 1 at 1.99 and 1 at 2.14 Å) and 2 Cl at 2.41 and 2.51 Å [CuN₃Cl₂ square pyramid]", "C1": "3 H (2 at 1.09 and 1 at 1.10 Å) and 1 N at 1.47 Å", "C2 and C5": "2 H at 1.09 to 1.10 Å (106° apart) and 2 C at 1.51 to 1.52 Å (C–C–C 113 to 114°)", "C3, C4, C6 and C7": "2 H at 1.09 to 1.10 Å (108 to 109° apart), 1 N at 1.47 to 1.49 Å and 1 C at 1.51 to 1.52 Å (N–C–C 110 to 117°)", "Cl1": "1 H at 2.29 Å (bonded to another atom) and 1 Cu at 2.41 Å", "Cl2": "2 H at 2.40 Å (bonded to other atoms) and 1 Cu at 2.51 Å"}, "lowest_mixture_of_other_formulas": [{"formula": "NH4Cl", "space_group": "P-43m", "share_of_atoms": 0.375, "formation_energy_eV_per_atom": -0.706, "structure_is_from": "the Materials Project"}, {"formula": "CH4", "space_group": "I-43m", "share_of_atoms": 0.312, "formation_energy_eV_per_atom": -0.258, "structure_is_from": "the Materials Project"}, {"formula": "C", "share_of_atoms": 0.156}, {"formula": "NH3", "space_group": "P2_13", "share_of_atoms": 0.125, "formation_energy_eV_per_atom": -0.365, "structure_is_from": "the Materials Project"}, {"formula": "Cu", "share_of_atoms": 0.031}], "energy_above_that_mixture_meV_per_atom": 120}, "structure": {"cell": {"a": 6.567, "b": 9.222, "c": 9.341, "alpha": 96.27, "beta": 102.92, "gamma": 90.46}, "sites": [["N", "2i", 0.1744, 0.0994, 0.4271], ["N", "2i", 0.211, 0.3354, 0.2376], ["N", "2i", 0.2566, 0.0861, 0.023], ["H", "2i", 0.0082, 0.3643, 0.474], ["H", "2i", 0.0141, 0.0918, 0.4003], ["H", "2i", 0.0445, 0.5265, 0.8109], ["H", "2i", 0.0617, 0.6901, 0.9344], ["H", "2i", 0.1059, 0.6983, 0.7561], ["H", "2i", 0.1076, 0.0915, 0.9598], ["H", "2i", 0.1424, 0.3395, 0.928], ["H", "2i", 0.1755, 0.1903, 0.6438], ["H", "2i", 0.2255, 0.4431, 0.6044], ["H", "2i", 0.2258, 0.0017, 0.4612], ["H", "2i", 0.2581, 0.5291, 0.3825], ["H", "2i", 0.2963, 0.5225, 0.1526], ["H", "2i", 0.2998, -0.018, 0.0008], ["H", "2i", 0.391, 0.4124, 0.9335], ["H", "2i", 0.3954, 0.1539, 0.8569], ["H", "2i", 0.4139, 0.2097, 0.5875], ["H", "2i", 0.4494, 0.3948, 0.4214], ["H", "2i", 0.4528, 0.8111, 0.9596], ["H", "2i", 0.499, 0.399, 0.2036], ["Cu", "2i", 0.2564, 0.1062, 0.2368], ["C", "2i", 0.0136, 0.6436, 0.8191], ["C", "2i", 0.1787, 0.3624, 0.507], ["C", "2i", 0.2439, 0.2139, 0.5518], ["C", "2i", 0.2817, 0.4117, 0.3896], ["C", "2i", 0.3059, 0.341, 0.9876], ["C", "2i", 0.3349, 0.4063, 0.1475], ["C", "2i", 0.3892, 0.1892, 0.9713], ["Cl", "2i", 0.1847, 0.8464, 0.2043], ["Cl", "2i", 0.3537, 0.8694, 0.6685]], "relaxed_in": "r²SCAN+rVV10", "before_relaxation": {"source": "a measured one from the Crystallography Open Database", "space_group": "P-1", "cell": {"a": 6.658, "b": 9.416, "c": 9.548, "alpha": 96.09, "beta": 103.35, "gamma": 90.03}, "sites": [["N", "2i", 0.1813, 0.0991, 0.4236], ["N", "2i", 0.2115, 0.3323, 0.2401], ["N", "2i", 0.2646, 0.0925, 0.0287], ["H", "2i", 0.0276, 0.3514, 0.4659], ["H", "2i", 0.0393, 0.0945, 0.4026], ["H", "2i", 0.0402, 0.5464, 0.819], ["H", "2i", 0.0539, 0.6965, 0.917], ["H", "2i", 0.0912, 0.69, 0.7568], ["H", "2i", 0.13, 0.0975, 0.9775], ["H", "2i", 0.1539, 0.3386, 0.9483], ["H", "2i", 0.1889, 0.1895, 0.6286], ["H", "2i", 0.2113, 0.4261, 0.5904], ["H", "2i", 0.226, 0.0135, 0.4563], ["H", "2i", 0.2506, 0.5097, 0.3851], ["H", "2i", 0.2893, 0.506, 0.1522], ["H", "2i", 0.3089, 0.0028, 0.0041], ["H", "2i", 0.3711, 0.4091, 0.9453], ["H", "2i", 0.3861, 0.1699, 0.8726], ["H", "2i", 0.4006, 0.2123, 0.5802], ["H", "2i", 0.4298, 0.3978, 0.4221], ["H", "2i", 0.4649, 0.8024, 0.9685], ["H", "2i", 0.4782, 0.4037, 0.1987], ["Cu", "2i", 0.2628, 0.108, 0.238], ["C", "2i", 0.0125, 0.6485, 0.8181], ["C", "2i", 0.1793, 0.3554, 0.5033], ["C", "2i", 0.2483, 0.2112, 0.547], ["C", "2i", 0.2785, 0.4068, 0.3895], ["C", "2i", 0.3031, 0.3434, 0.9955], ["C", "2i", 0.3296, 0.4048, 0.1509], ["C", "2i", 0.3896, 0.1973, 0.9762], ["Cl", "2i", 0.1822, 0.8563, 0.1986], ["Cl", "2i", 0.3533, 0.8705, 0.6694]]}}, "measured": ["Measured at 190 K: a = 6.658 Å, b = 9.416 Å, c = 9.548 Å, α = 96.09°, β = 103.35° and γ = 90.03° (McCasland et al., Acta Crystallographica C, 1998; COD 2007913). The relaxed volume is 5.4% smaller. In the measured cell, the relaxed fractional coordinates put every atom but H within 0.12 Å of its measured place, and every H within 0.22 Å. A measured place of H is often rough, above all where it was found with X-rays, which hardly see H and put it too near the atom that it is bonded to."], "notes_on_the_results": {"notes": ["DFT reaches this structure both by itself and after a learned potential has taken the relaxation's first steps. No distortion of lower symmetry was looked for, except any that an order of spins or orbitals brings, so the crystal may be unstable against one.", "Its volume ends 5% smaller than in the measured structure from which it began. The calculation leaves out thermal and zero-point expansion.", "The strongest bonds, judged by their lengths, form separate CuC₇N₃H₁₉Cl₂ groups, and the shortest contact between those is H–H at 1.93 Å. Between atoms other than H it is N–Cl at 3.30 Å."]}, "run_times": {"relaxation_and_ground_state": ["The learned potential PET-MAD, first guess at the structure, which DFT may not use (64 atoms): 47 s on 4 vCPUs (AMD EPYC).", "r²SCAN+rVV10 single point, 25 runs: from 8 s (64 atoms, 12 k-points, light settings) to 18 s (128 atoms, 8 k-points, spin-polarised, light settings) on 16 vCPUs (AMD EPYC), summing to 5.7 min.", "r²SCAN+rVV10 relaxation, 4 runs (spin-polarised): from 24 s (64 atoms, 12 k-points, 7 steps) to 48 s (128 atoms, 40 k-points, 2 steps) on 16 vCPUs (AMD EPYC), summing to 2.4 min.", "r²SCAN+rVV10 single point with band energies, 2 runs (128 atoms, 40 k-points, spin-polarised): 93 s (bands at 45 k-points) and 3.5 min (bands at 89 k-points) on 16 vCPUs (AMD EPYC).", "Together these used 3.5 vCPU-hours."]}}